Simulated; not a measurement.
{"formula": "Ni5SbAs", "space_group": "P4/mmm", "property": "band gap", "method": {"name": "HSE06, without phonons or spin–orbit coupling", "program": "dft", "known_error": "In our tests HSE06 closed several narrow gaps, of up to 0.3 eV, and an optical one of 0.75 eV. A zero can also be false where the real crystal has a lower symmetry."}, "notes": ["The run keeps the crystal's symmetry, so it could miss a gap that needs orbitals or charges to order."], "caution": "Some of these results are doubtful; see the notes after them.", "structure": {"cell": {"a": 3.761, "c": 6.345}, "sites": [["Ni", "1a", 0, 0, 0], ["Ni", "4i", 0, 0.5, 0.283], ["Sb", "1c", 0.5, 0.5, 0], ["As", "1b", 0, 0, 0.5]], "relaxed_in": "r²SCAN", "starting_structure": "a calculated one from the Alexandria database"}, "values": {"band_gap_eV": 0.0, "sizes_of_the_largest_moments_within_atomic_spheres_μB": {"Ni": 0.32}}, "ground_state": {"method": "r²SCAN", "program": "dft", "energy_above_hull_meV_per_atom": 12, "band_gap_eV": 0.0, "band_gap_with_spin_orbit_eV": 0.0, "magnetic_order": "ferromagnetic", "kind_of_order_is_decided_in_this_method": false}, "notes_on_the_results": {"notes": ["Neither spin has a gap at the Fermi level in HSE06.", "HSE06's run for the gap ends with other moments than the ground state's: the net moment per formula unit goes from 0.46 to 1.25 μB.", "The remaining notes are on the crystal's structure and ground state.", "The magnetic order is undecided, since the lowest states are too close to rank with confidence. DFT often gives a metal weak moments that the real one lacks, so this one's may not be real.", "The moments vanish in a run with spin–orbit coupling, so the magnetic order that is given may exist only without it."]}, "run_times": {"this_property": ["HSE06 single point with band energies (7 atoms, 245 k-points, bands at 7 k-points, spin-polarised): 40 s on 16 vCPUs (AMD EPYC)."]}}